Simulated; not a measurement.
{"formula": "La6CoRh2Pd", "space_group": "R3", "property": "electric field gradients and quadrupole couplings", "method": {"name": "r²SCAN", "program": "our DFT code", "known_error": "In our tests on 74 crystals, 83 quadrupole couplings of various elements lay typically 10% from the measured ones, and within 25% four times in five, though small ones can be far off."}, "notes": ["The gradients are for atoms at rest. Vzz is the tensor's principal value of largest size. A coupling is the size of eQVzz/h, for the isotope's tabulated quadrupole moment Q (Stone, IAEA, INDC(NDS)-0833, 2021). A site's number counts its element's sites in the structure's order.", "The gradient at Pd is what is left of large parts that cancel. In our repeats of gradients over 0.3 × 10²¹ V/m² that passed our other checks, our DFT code's and VASP's sizes differed by over a quarter at 3 of 36 sites of Pd and 12 of 55 of Pt.", "The remaining notes are on the crystal's structure and ground state.", "r²SCAN puts the magnetic metals Cr, Fe and Co too low in energy beside many of their compounds, so one that has been made can seem unstable, most of all where that element is among its competing phases."], "caution": "Some of these results are doubtful; see the notes after them.", "structure": {"cell": {"a": 7.153, "c": 19.782}, "sites": [["La", "9b", -0.0012, 0.6561, 0], ["La", "9b", 0.009, 0.354, 0.1717], ["Co", "3a", 0, 0, 0.5929], ["Rh", "3a", 0, 0, 0.244], ["Rh", "3a", 0, 0, 0.7507], ["Pd", "3a", 0, 0, 0.0902]], "relaxed_in": "r²SCAN", "starting_structure": "a calculated one from the Alexandria database"}, "values": {"sites": {"La1": {"Vzz_1e21_V_per_m2": -7.27, "asymmetry": 0.86, "isotope": "139La", "quadrupole_coupling_size_MHz": 36.2, "highest_NQR_line_MHz": 7.14}, "La2": {"Vzz_1e21_V_per_m2": 6.2, "asymmetry": 0.74, "isotope": "139La", "quadrupole_coupling_size_MHz": 30.9, "highest_NQR_line_MHz": 6.24}, "Co": {"Vzz_1e21_V_per_m2": -2.1, "asymmetry": 0.0, "Vzz_axis": "along c", "isotope": "59Co", "quadrupole_coupling_size_MHz": 21.4, "highest_NQR_line_MHz": 4.58}, "Rh1": {"Vzz_1e21_V_per_m2": -6.47, "asymmetry": 0.0}, "Rh2": {"Vzz_1e21_V_per_m2": -4.82, "asymmetry": 0.0}, "Pd": {"Vzz_1e21_V_per_m2": -6.43, "asymmetry": 0.0, "isotope": "105Pd", "quadrupole_coupling_size_MHz": 103, "highest_NQR_line_MHz": 30.8}}}, "ground_state": {"method": "r²SCAN", "program": "our DFT code", "energy_above_hull_meV_per_atom": 83, "magnetic_order": "none"}, "notes_on_the_results": {"notes": ["By Löwdin's projections, Co's d orbitals hold 8.02 electrons, and dxy + dx²−y² − (dxz + dyz)/2 − dz² is +0.01, with z along the axis of Vzz. These counts move charge from anions to cations, so they compare only between sites with like neighbours, and to about 0.03 electron. A positive imbalance makes Vzz more positive, but uneven p orbitals, which aren't counted, often outweigh it.", "At La1, La2, Rh1, Rh2 and Pd, a coarser mesh of k-points may change the gradient by up to a quarter, or by 0.04 × 10²¹ V/m² where it is small.", "Where the asymmetry is near 1, Vzz's sign and axis say little."]}, "run_times": {"this_property": ["Our DFT code, r²SCAN single point with electric field gradients, 2 runs (10 atoms): 45 s (9×9×9 k-mesh) and 78 s (12×12×12 k-mesh) on 16 vCPUs (AMD EPYC).", "Our DFT code, r²SCAN single point (10 atoms, 7×7×7 k-mesh): 32 s on 16 vCPUs (AMD EPYC).", "Together these used 41 vCPU-minutes."]}}